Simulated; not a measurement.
{"step": "Al(N(CH3)2)2(Me-amd)* → Al(N(CH3)2)2* + Me-amd*", "abbreviations": {"Me-amd": "N,N'-dimethylacetamidinate, C4H9N2"}, "face": "IrAl(110)", "about": "Part of a network of reactions for the thermal atomic layer deposition of IrAl on itself. The slab was cut from the crystal at rev-vdW-DF2's lattice (a = 3.006 Å), and is 6.5 Å thick, with its lowest 50% of atoms held and Al and Ir outermost. In rev-vdW-DF2 it had the lowest surface energy, by only 1 to 3%, of 8 endings of 5 low-index faces that aren't polar, each in its smallest cell, at chemical potentials midway between those of the film's equilibria with its two neighbouring solids. In rev-vdW-DF2's tests of this slab with Cl, CO and an adatom, a finer k-mesh than the energies' moved an energy of adsorption by up to 0.04 eV (2.2%), a wider cell (where the site was the same) by 0.02 eV (1.0%), and more held layers by 0.08 eV (4.1%), where the percentages are of those energies' mean size.", "method": "Plane-wave PAW DFT in our DFT code. rev-vdW-DF2 made the structures and vibrations, from starts that learned potentials proposed, and r²SCAN+rVV10, optB88-vdW and RPBE are single points on those structures. optB88-vdW is close kin to rev-vdW-DF2, so their agreement shows little, and RPBE has no dispersion, so it binds large fragments too weakly. A star marks what is adsorbed. Each fragment is alone in its cell on a clean face, where a film that grows is crowded and rough. Energies are electronic, with no zero-point energy unless they say so. The slab is Al56Ir56, with its lowest 56 atoms held, in a cell of 1.79 nm² by 25 Å, with a dipole correction. Its k-mesh is 2×2 shifted for structures and 2×2 shifted for energies, which are extrapolated from a Gaussian smearing of 0.2 eV. Each energy had a search for lower electronic states. rev-vdW-DF2's also tested for a magnet, and the other methods have spin only where it found one. Wavenumbers are with the slab held still, so by the reduced mass the stretch of a bond to one of its atoms is too low, by up to about half where that atom is much the lighter. Reactants and products are each at their lowest found, and apart, from runs that aren't among those timed here. Free molecules and solids were relaxed in rev-vdW-DF2 too, in cells and meshes of their own, and each method has one cutoff for them and the slab. Atoms count as bonded within 1.22 times the sum of their covalent radii plus 0.1 Å, and hollows of different stacking aren't told apart.", "search": "The learned potential PET-MAD began 32 scans, and refined the lowest, which it also tried at 24 other places. Another learned potential climbed from 32 copies of the lowest tops. DFT tried 3 of the lowest paths, and a lower one may exist. Moves between sites and conformers are taken to be faster than the step. One calculator jumped between all these structures, which is the likely cause of any warning on its trajectory's energy.", "known_errors": ["Against 15 barriers of small molecules on Ru, Rh, Ir and NiAl, derived from measurements (three are those of functionals that match molecular beams, one of them RPBE), the mean absolute error was 0.41 eV (46% of the mean size) in rev-vdW-DF2, 0.50 (55%) in r²SCAN+rVV10, 0.35 (39%) in optB88-vdW and 0.16 (18%) in RPBE. On average rev-vdW-DF2 put the 7 from the gas 0.56 eV (77%) too low, the 5 splittings on the surface 0.29 eV (31%) too low and the 3 recombinations 0.28 eV (22%) too high. In rev-vdW-DF2, 29 differences between them of over 0.2 eV (0.87 on average) were 58% off, and 86% had the right sign. So rev-vdW-DF2 missed our pass mark (0.2 eV and 25%, with differences under 50% off and 85% right in sign). RPBE met it. Trends between faces are barely tested. No measured case had a halogen, a precursor or a large ligand, or was on Mo or a silicide.", "In all 26 whole reactions that were checked against tabulated enthalpies (of metal halides, carbonyls and RuO₄), all four methods put the way from the gaseous precursor to the film too far uphill, by a mean 1.6 to 1.9 eV a molecule (47% to 57% of the mean size). Their spread doesn't show this error, and how it's shared among the steps is unknown.", "A random 162 steps were searched again on PET-MAD alone, about three times as hard and from another seed. In rev-vdW-DF2 its top was over 0.1 eV lower (about 14% of a typical barrier) in 24, and that much higher in 11. Only 10 of the lower ones were converged saddles that lead to the products, and those were at most 0.5 eV lower.", "As a test of the program alone, VASP made r²SCAN+rVV10 single points on the same structures for 1099 steps of smaller fragments without spin. Its barriers differed from our DFT code's by a mean 0.004 eV (0.6% of their mean size), and by at most 0.03."], "outcome": "The top is a saddle that was converged on DFT's forces, with a negative curvature along its mode. DFT relaxations from its two sides gave the structures before and after it. Those could stop at 0.05 eV/Å, so either may be a shelf and no true minimum.", "top_above_the_reactants_eV": {"r²SCAN+rVV10": 0.46, "optB88-vdW": 0.77, "RPBE": 0.63}, "top_above_the_free_molecule_eV": {"r²SCAN+rVV10": -2.67, "optB88-vdW": -2.25, "RPBE": 0.2, "signs": "differ, but only by RPBE's"}, "reaction_energy_eV": {"rev-vdW-DF2": -0.38, "r²SCAN+rVV10": -0.45, "optB88-vdW": -0.15, "RPBE": -0.51, "range": "0.36 eV, 97% of their mean size (0.30 eV without RPBE)", "signs": "agree"}, "rates": {"about": "By transition-state theory, at kT/h over the highest in free energy of the top and the two sides, with no tunnelling, diffusion or count of equivalent paths. Where two fragments meet, a constant is per site, and is to be multiplied by both coverages. The adsorbate's atoms vibrate harmonically on a rigid slab, with imaginary modes and those under 50 cm⁻¹ raised to that, which understates the entropy of what is loosely bound.", "°C": [200, 300, 400], "forward": {"rev-vdW-DF2_zero_point_change_to_the_top_eV": -0.03, "rev-vdW-DF2_prefactor_over_the_top_at_300_°C_per_s": "2.2e+13", "log10_rate_constant_per_s": {"rev-vdW-DF2": [7.5, 8.5, 9.3], "r²SCAN+rVV10": [8.7, 9.5, 10.1], "optB88-vdW": [5.4, 6.8, 7.8], "RPBE": [6.8, 8.0, 8.8], "range": [3.3, 2.7, 2.3], "range_without_RPBE": [3.3, 2.7, 2.3]}}, "backward": {"rev-vdW-DF2_zero_point_change_to_the_top_eV": -0.02, "rev-vdW-DF2_prefactor_over_the_top_at_300_°C_per_s": "2.7e+12", "log10_rate_constant_per_s": {"rev-vdW-DF2": [2.5, 4.3, 5.5], "r²SCAN+rVV10": [2.9, 4.6, 5.7], "optB88-vdW": [2.8, 4.5, 5.7], "RPBE": [0.4, 2.5, 4.0], "range": [2.5, 2.1, 1.7], "range_without_RPBE": [0.4, 0.3, 0.2]}}, "from_the_gas": {"about": "Of an ideal gas that is trapped at every collision, and then either leaves or takes this step, on 15 sites a nm².", "collisions_per_site_and_s_at_10_Pa": [5700.0, 5200.0, 4800.0], "log10_chance_per_collision": {"rev-vdW-DF2": [0.0, 0.0, 0.0], "r²SCAN+rVV10": [0.0, 0.0, 0.0], "optB88-vdW": [0.0, 0.0, 0.0], "RPBE": [-12.9, -12.4, -11.9], "range": [12.9, 12.4, 11.9], "range_without_RPBE": [0.0, 0.0, 0.0]}}}, "in_rev-vdW-DF2": {"apart": {"Al(N(CH3)2)2(Me-amd)*": "Al to 2 Al and 1 Ir; N to 1 Al (×3)", "Al(N(CH3)2)2*": "Al to 2 Al and 2 Ir; N to 1 Al (×2)", "Me-amd*": "N to 1 Ir (×2)"}, "along_the_path": {"before": {"eV_against_the_top_on_the_structures_mesh": -0.12, "parting_Al1–N30_Å": 2.08, "bonded": "Al to 1 Al and 2 Ir; N to 1 Ir (×2); N to 1 Al"}, "top": {"eV_against_the_top_on_the_structures_mesh": 0.0, "parting_Al1–N30_Å": 2.61, "bonded": "Al to 2 Al and 2 Ir; N to 1 Ir (×2); N to 1 Al"}, "after": {"eV_against_the_top_on_the_structures_mesh": -0.41, "parting_Al1–N30_Å": 4.23, "bonded": "Al to 2 Al and 2 Ir; N to 1 Ir (×3)"}}, "at_the_top": {"bonds_to_the_slab_Å": {"Al1–Ir(s)": [2.44, 2.87], "Al1–Al(s)": [2.87, 3.14], "N6–Ir(s)": [2.28], "N24–Ir(s)": [2.14], "N30–Al(s)": [2.04]}, "own_bonds_Å": {"Al1–N6": 1.93, "C2–N6": 1.48, "N6–C7": 1.47, "Al1–N15": 1.81, "C11–N15": 1.45, "N15–C16": 1.45, "C20–N24": 1.47, "N24–C25": 1.32, "C25–C26": 1.51, "C25–N30": 1.36, "N30–C31": 1.48}, "bader_charge_e": 0.14, "bader_charges_e": {"Al1": 2.22, "C2": 0.29, "N6": -1.23, "C7": 0.31, "C11": 0.34, "N15": -1.39, "C16": 0.36, "C20": 0.3, "N24": -1.09, "C25": 0.99, "C26": 0.01, "N30": -1.34, "C31": 0.3}, "work_function_eV": {"clean": 5.18, "with_it": 4.1}, "d_band_centre_of_the_bonded_atoms_when_clean_eV": -1.7, "largest_move_of_a_slab_atom_Å": 0.27, "wavenumbers_cm-1": "77i 59 66 67 82 97 109 120 122 142 153 185 190 201 204 217 222 228 241 249 268 282 297 299 312 335 339 371 400 412 466 476 524 544 559 619 627 796 905 947 970 996 1004 1015 1051 1063 1076 1078 1084 1090 1105 1108 1122 1126 1128 1157 1199 1249 1312 1351 1371 1381 1390 1397 1399 1407 1409 1415 1417 1419 1420 1427 1434 1436 1439 1443 1447 1450 1466 1469 1502 2818 2832 2863 2865 2866 2872 2882 2922 2923 2925 2931 2948 2974 2976 2980 3000 3003 3007 3025 3047 3086", "structure_Å": "Al1 0.00 0.00 2.06; C2 0.86 2.59 2.77; H3 0.79 2.52 3.87; H4 1.52 3.44 2.53; H5 -0.14 2.82 2.38; N6 1.39 1.33 2.22; C7 2.70 1.11 2.87; H8 2.58 1.09 3.97; H9 3.39 1.92 2.60; H10 3.14 0.16 2.54; C11 -2.20 -0.75 3.75; H12 -2.62 -0.97 2.75; H13 -2.17 -1.71 4.31; H14 -2.90 -0.08 4.28; N15 -0.88 -0.15 3.63; C16 -0.29 0.08 4.94; H17 0.73 0.49 4.85; H18 -0.23 -0.85 5.53; H19 -0.89 0.80 5.54; C20 5.14 -1.92 2.73; H21 5.67 -2.89 2.83; H22 5.02 -1.47 3.73; H23 5.79 -1.26 2.13; N24 3.87 -2.10 2.03; C25 2.77 -2.22 2.76; C26 2.89 -2.46 4.25; H27 2.00 -2.92 4.66; H28 3.05 -1.51 4.78; H29 3.75 -3.11 4.48; N30 1.54 -2.11 2.19; C31 0.45 -2.86 2.86; H32 0.68 -3.94 2.89; H33 -0.48 -2.73 2.30; H34 0.24 -2.49 3.87; Al(s) -0.99 2.04 -0.11; Al(s) 1.48 -1.60 0.21; Ir(s) -0.90 -0.56 -0.14; Ir(s) 1.57 1.15 -0.05; Ir(s) 4.00 -2.33 -0.10"}}, "notes": ["Whatever has over nine atoms other than H is in a wider cell than the rest. Each energy is taken against its own cell's clean slab.", "No barrier was sought between the gas and its adsorbed state."], "run_times": ["a search for a fragment's poses with the learned potential PET-MAD (146 atoms): 1,603 s on 16 vCPUs (AMD EPYC).", "a search for a step's saddles with the learned potential PET-MAD (146 atoms): 2,317 s on 16 vCPUs (AMD EPYC).", "rev-vdW-DF2 search for a saddle and its ends in our DFT code, with the learned potential PET-MAD choosing the steps, 2 runs (146 atoms): 441 to 1,247 s each on 16 vCPUs (AMD EPYC, Intel Xeon).", "rev-vdW-DF2 relaxation of a slab in our DFT code (112 atoms): 81 s on 16 vCPUs (AMD EPYC).", "rev-vdW-DF2 single point on a slab in our DFT code, with a search for lower electronic states, 3 runs (112 to 146 atoms): 57 to 543 s each on 16 vCPUs (AMD EPYC, Intel Xeon).", "r²SCAN+rVV10 single point on a slab in our DFT code, with a search for lower electronic states, 2 runs (112 to 146 atoms): 245 to 726 s each on 16 vCPUs (AMD EPYC, Intel Xeon).", "optB88-vdW single point on a slab in our DFT code, with a search for lower electronic states, 2 runs (112 to 146 atoms): 52 to 75 s each on 16 vCPUs (AMD EPYC).", "RPBE single point on a slab in our DFT code, with a search for lower electronic states, 2 runs (112 to 146 atoms): 45 to 50 s each on 16 vCPUs (AMD EPYC).", "searches for saddles and their ends with a learned potential, and not DFT (146 atoms): 31 s on one shared H100.", "rev-vdW-DF2 force constants of an adsorbate by finite differences in our DFT code, 6 runs (146 atoms): 1,157 to 3,564 s each on 16 vCPUs (AMD EPYC, Intel Xeon)."]}